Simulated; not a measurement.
{"series": "N atoms in place of O in amorphous In–Ga–Zn oxides with Ga:Zn = 2:1", "what_changes": "In's share of the cations, and the rate of cooling where the members' names differ in it", "about": "These values are gathered from the members' own records, and the series may have further members that aren't given here. A pair of members is compared in the methods that have both. The methods disagree on it if two put it in opposite orders, each by more than any stated margin, and it's otherwise too close to tell if one is within that margin. Signs are counted likewise. A percentage is null where the mean size is within the margin. Agreement between methods doesn't show that they're right.", "quantities": [{"quantity": "the mean over sites of the level (+1/−1) from the conduction edge, in eV", "methods_and_checks": ["Plane-wave PAW DFT in our DFT code, in periodic amorphous cells of about 72 metal atoms that a learned potential quenched and r²SCAN relaxed. r²SCAN found the structures, and the hybrids are single points there. DD-PBE0 has 1/ε∞ of exact exchange, and HISS is a double range-separated hybrid. Each site is an O that was chosen at random, apart from its cell's others. \"HSE06, relaxed\" is no single point, but has each structure converged again in HSE06. At each charge DFT relaxed starting structures about the site. Where a first round of those gave a form of the wanted sort, with an even number of electrons, a learned potential proposed more. The lowest form of that sort was taken, which needn't be the lowest in the cell. Where hops were searched, it then settled, step by step, into any lower minimum that it reaches with its charge kept, either over less than 0.2 eV or, if that minimum is no hop away, by a way no higher than its lowest hop. The film wasn't annealed about it. At −1 it's the ion N³⁻ at the chosen O's site, or within 2.5 Å of it. At 0 that N has one hole, and at +1 it's bonded to a neighbouring O, wherever the two then lie. A lone N with two holes, or one that is bonded to several O, wasn't searched. A single hole counts as trapped if two atoms have at least 0.45 of its spin in r²SCAN, by Hirshfeld's moments. r²SCAN tends to spread a hole, and to distort the film too little about it. It may find none where a hybrid would, and the hybrids' single points may bind one too weakly. That, or a missed form, would make the correlation energy U too low. A formation energy has the Fermi level at the same method's conduction edge, counts N from ½N₂ and O from ½O₂ at rest, and has Kumagai and Oba's correction for a charge's images. A level (q/q′) is the Fermi level at which those charges' lowest forms tie. Unless they say otherwise, levels are counted from the same method's conduction edge in the perfect cell, with its atoms at rest, so a positive one is in the band. The valence edge is that cell's highest filled level, and a level under it means that the holes would rather be in the band. Two charges' forms may lie at different places, and what is calculated from both then includes the energy of that move. A site that has no such form, as one that traps nothing, has no value. Two sites that lead to one form count once. The methods share their sites, so they can agree on a difference that is only the sites' scatter. At 30 sites of ten such defects in three compositions, r²SCAN's search was repeated with up to twice the starts and other random shakes. Of their 55 forms, 51 kept their energy within 0.05 eV. The other four differed by 0.3 to 0.5 eV (20 to 35% of r²SCAN's mean gap), two each way, so a search can miss a lower form. In cells four times as large, relaxed again in r²SCAN at the lower cutoff and with no new search, 55 formation energies moved by 0.13 eV, and 39 levels by 0.12 (root mean squares; both about 9% of that gap). Those of charged added O, of two holes and of two trapped electrons moved by up to 0.5. At the same structures, 16 r²SCAN levels differed in VASP by 0.04 eV, and 47 formation energies by 0.08 (root mean squares; 3 and 6% of that gap). From each method's conduction edge, 27 two-electron levels of added O, and of N, F or Cl in an O's place, lay on average 0.60 eV higher in r²SCAN than in the RPA with G₀W₀'s edge, and 0.42 higher in HSE06 (20 and 14% of G₀W₀'s gap). DD-PBE0's and HISS's differed from the RPA's by 2 and 4% of it (root mean squares). No energy or level of this defect in an amorphous film was compared with a measurement, so those and their trends with composition are unchecked. In crystals, the enthalpies of making Zn₃N₂, GaN and InN from their metals' oxides and N₂, with O₂ given off, were compared with measured ones, at 298 K and with r²SCAN's harmonic modes. HSE06's were 8% too low (0.39 eV for each N; a root mean square), which misses our bar of 0.2 eV, DD-PBE0's 8%, r²SCAN's 6% and HISS's 3%. HSE06's changes between metals were off by 22% of the measured changes, within our bar of 50%. In crystalline ZnO, the (0/−1) level's depth under the conduction edge was compared with a measured optical threshold. HSE06's was 45% too shallow (0.95 eV), which misses our bar of 0.3 eV, r²SCAN's 72%, DD-PBE0's 30% and HISS's 27%, though a threshold can overstate a level's depth. There HSE06 puts most of the neutral form's hole on N, as is observed. The level's change between oxides is unchecked. HSE06's gap of amorphous InGaZnO₄ is 21% under measured ones, and DD-PBE0's and HISS's are 8 to 9% over."], "members": [{"member": "In:Ga:Zn = 0:2:1, cooled at 10 K/ps", "note": "Over 16 of 16 sites, with a standard error of about 0.06.", "r²SCAN": -1.19, "HSE06": -1.44, "DD-PBE0": -2.01, "HISS": -1.88, "HSE06, relaxed": -1.45}, {"member": "In:Ga:Zn = 1:2:1, cooled at 10 K/ps", "note": "Over 16 of 16 sites, with a standard error of about 0.06.", "r²SCAN": -0.76, "HSE06": -0.97, "DD-PBE0": -1.43, "HISS": -1.4, "HSE06, relaxed": -0.99}, {"member": "In:Ga:Zn = 2:2:1, cooled at 10 K/ps", "note": "Over 14 of 16 sites, with a standard error of about 0.06.", "r²SCAN": -0.63, "HSE06": -0.81, "DD-PBE0": -1.22, "HISS": -1.21, "HSE06, relaxed": -0.84}, {"member": "In:Ga:Zn = 3:2:1, cooled at 10 K/ps", "note": "Over 13 of 16 sites, with a standard error of about 0.07.", "r²SCAN": -0.7, "HSE06": -0.87, "DD-PBE0": -1.25, "HISS": -1.31, "HSE06, relaxed": -0.91}], "agreement": {"margin": 0.1, "all methods": {"on_each_member's_sign": {"agree": 4, "disagree": 0}, "on_each_pair's_order": {"agree": 4, "disagree": 0, "too_close_to_tell": 2}}, "HSE06 against r²SCAN": {"on_each_member's_sign": {"agree": 4, "disagree": 0}, "on_each_pair's_order": {"agree": 4, "disagree": 0, "too_close_to_tell": 2}, "mean_difference": -0.203, "mean_absolute_difference_as_percent_of_the_mean_size": 24.7, "mean_absolute_difference_in_changes_between_members_as_percent_of_their_mean_size": 15.5}, "DD-PBE0 against r²SCAN": {"on_each_member's_sign": {"agree": 4, "disagree": 0}, "on_each_pair's_order": {"agree": 4, "disagree": 0, "too_close_to_tell": 2}, "mean_difference": -0.657, "mean_absolute_difference_as_percent_of_the_mean_size": 80.2, "mean_absolute_difference_in_changes_between_members_as_percent_of_their_mean_size": 51.1}, "HISS against r²SCAN": {"on_each_member's_sign": {"agree": 4, "disagree": 0}, "on_each_pair's_order": {"agree": 4, "disagree": 0, "too_close_to_tell": 2}, "mean_difference": -0.63, "mean_absolute_difference_as_percent_of_the_mean_size": 76.8, "mean_absolute_difference_in_changes_between_members_as_percent_of_their_mean_size": 20.7}, "HSE06, relaxed against r²SCAN": {"on_each_member's_sign": {"agree": 4, "disagree": 0}, "on_each_pair's_order": {"agree": 4, "disagree": 0, "too_close_to_tell": 2}, "mean_difference": -0.228, "mean_absolute_difference_as_percent_of_the_mean_size": 27.7, "mean_absolute_difference_in_changes_between_members_as_percent_of_their_mean_size": 9.8}}}, {"quantity": "the mean over sites of the level (+1/0) from the conduction edge, in eV", "methods_and_checks": ["Plane-wave PAW DFT in our DFT code, in periodic amorphous cells of about 72 metal atoms that a learned potential quenched and r²SCAN relaxed. r²SCAN found the structures, and the hybrids are single points there. DD-PBE0 has 1/ε∞ of exact exchange, and HISS is a double range-separated hybrid. Each site is an O that was chosen at random, apart from its cell's others. \"HSE06, relaxed\" is no single point, but has each structure converged again in HSE06. At each charge DFT relaxed starting structures about the site. Where a first round of those gave a form of the wanted sort, with an even number of electrons, a learned potential proposed more. The lowest form of that sort was taken, which needn't be the lowest in the cell. Where hops were searched, it then settled, step by step, into any lower minimum that it reaches with its charge kept, either over less than 0.2 eV or, if that minimum is no hop away, by a way no higher than its lowest hop. The film wasn't annealed about it. At −1 it's the ion N³⁻ at the chosen O's site, or within 2.5 Å of it. At 0 that N has one hole, and at +1 it's bonded to a neighbouring O, wherever the two then lie. A lone N with two holes, or one that is bonded to several O, wasn't searched. A single hole counts as trapped if two atoms have at least 0.45 of its spin in r²SCAN, by Hirshfeld's moments. r²SCAN tends to spread a hole, and to distort the film too little about it. It may find none where a hybrid would, and the hybrids' single points may bind one too weakly. That, or a missed form, would make the correlation energy U too low. A formation energy has the Fermi level at the same method's conduction edge, counts N from ½N₂ and O from ½O₂ at rest, and has Kumagai and Oba's correction for a charge's images. A level (q/q′) is the Fermi level at which those charges' lowest forms tie. Unless they say otherwise, levels are counted from the same method's conduction edge in the perfect cell, with its atoms at rest, so a positive one is in the band. The valence edge is that cell's highest filled level, and a level under it means that the holes would rather be in the band. Two charges' forms may lie at different places, and what is calculated from both then includes the energy of that move. A site that has no such form, as one that traps nothing, has no value. Two sites that lead to one form count once. The methods share their sites, so they can agree on a difference that is only the sites' scatter. At 30 sites of ten such defects in three compositions, r²SCAN's search was repeated with up to twice the starts and other random shakes. Of their 55 forms, 51 kept their energy within 0.05 eV. The other four differed by 0.3 to 0.5 eV (20 to 35% of r²SCAN's mean gap), two each way, so a search can miss a lower form. In cells four times as large, relaxed again in r²SCAN at the lower cutoff and with no new search, 55 formation energies moved by 0.13 eV, and 39 levels by 0.12 (root mean squares; both about 9% of that gap). Those of charged added O, of two holes and of two trapped electrons moved by up to 0.5. At the same structures, 16 r²SCAN levels differed in VASP by 0.04 eV, and 47 formation energies by 0.08 (root mean squares; 3 and 6% of that gap). From each method's conduction edge, 27 two-electron levels of added O, and of N, F or Cl in an O's place, lay on average 0.60 eV higher in r²SCAN than in the RPA with G₀W₀'s edge, and 0.42 higher in HSE06 (20 and 14% of G₀W₀'s gap). DD-PBE0's and HISS's differed from the RPA's by 2 and 4% of it (root mean squares). No energy or level of this defect in an amorphous film was compared with a measurement, so those and their trends with composition are unchecked. In crystals, the enthalpies of making Zn₃N₂, GaN and InN from their metals' oxides and N₂, with O₂ given off, were compared with measured ones, at 298 K and with r²SCAN's harmonic modes. HSE06's were 8% too low (0.39 eV for each N; a root mean square), which misses our bar of 0.2 eV, DD-PBE0's 8%, r²SCAN's 6% and HISS's 3%. HSE06's changes between metals were off by 22% of the measured changes, within our bar of 50%. In crystalline ZnO, the (0/−1) level's depth under the conduction edge was compared with a measured optical threshold. HSE06's was 45% too shallow (0.95 eV), which misses our bar of 0.3 eV, r²SCAN's 72%, DD-PBE0's 30% and HISS's 27%, though a threshold can overstate a level's depth. There HSE06 puts most of the neutral form's hole on N, as is observed. The level's change between oxides is unchecked. HSE06's gap of amorphous InGaZnO₄ is 21% under measured ones, and DD-PBE0's and HISS's are 8 to 9% over."], "members": [{"member": "In:Ga:Zn = 0:2:1, cooled at 10 K/ps", "note": "Over 16 of 16 sites, with a standard error of about 0.07.", "r²SCAN": -1.37, "HSE06": -1.48, "DD-PBE0": -2.11, "HISS": -2.07, "HSE06, relaxed": -1.5}, {"member": "In:Ga:Zn = 1:2:1, cooled at 10 K/ps", "note": "Over 15 of 16 sites, with a standard error of about 0.14.", "r²SCAN": -0.92, "HSE06": -0.99, "DD-PBE0": -1.48, "HISS": -1.58, "HSE06, relaxed": -1.01}, {"member": "In:Ga:Zn = 2:2:1, cooled at 10 K/ps", "note": "Over 14 of 16 sites, with a standard error of about 0.11.", "r²SCAN": -0.81, "HSE06": -0.89, "DD-PBE0": -1.34, "HISS": -1.48, "HSE06, relaxed": -0.92}, {"member": "In:Ga:Zn = 3:2:1, cooled at 10 K/ps", "note": "Over 15 of 16 sites, with a standard error of about 0.09.", "r²SCAN": -0.78, "HSE06": -0.81, "DD-PBE0": -1.2, "HISS": -1.38, "HSE06, relaxed": -0.84}], "agreement": {"margin": 0.19, "all methods": {"on_each_member's_sign": {"agree": 4, "disagree": 0}, "on_each_pair's_order": {"agree": 3, "disagree": 0, "too_close_to_tell": 3}}, "HSE06 against r²SCAN": {"on_each_member's_sign": {"agree": 4, "disagree": 0}, "on_each_pair's_order": {"agree": 3, "disagree": 0, "too_close_to_tell": 3}, "mean_difference": -0.0725, "mean_absolute_difference_as_percent_of_the_mean_size": 7.5, "mean_absolute_difference_in_changes_between_members_as_percent_of_their_mean_size": 13.3}, "DD-PBE0 against r²SCAN": {"on_each_member's_sign": {"agree": 4, "disagree": 0}, "on_each_pair's_order": {"agree": 3, "disagree": 0, "too_close_to_tell": 3}, "mean_difference": -0.562, "mean_absolute_difference_as_percent_of_the_mean_size": 58.0, "mean_absolute_difference_in_changes_between_members_as_percent_of_their_mean_size": 52.7}, "HISS against r²SCAN": {"on_each_member's_sign": {"agree": 4, "disagree": 0}, "on_each_pair's_order": {"agree": 3, "disagree": 0, "too_close_to_tell": 3}, "mean_difference": -0.657, "mean_absolute_difference_as_percent_of_the_mean_size": 67.8, "mean_absolute_difference_in_changes_between_members_as_percent_of_their_mean_size": 16.5}, "HSE06, relaxed against r²SCAN": {"on_each_member's_sign": {"agree": 4, "disagree": 0}, "on_each_pair's_order": {"agree": 3, "disagree": 0, "too_close_to_tell": 3}, "mean_difference": -0.0975, "mean_absolute_difference_as_percent_of_the_mean_size": 10.1, "mean_absolute_difference_in_changes_between_members_as_percent_of_their_mean_size": 12.2}}}, {"quantity": "the mean over sites of the level (0/−1) from the conduction edge, in eV", "methods_and_checks": ["Plane-wave PAW DFT in our DFT code, in periodic amorphous cells of about 72 metal atoms that a learned potential quenched and r²SCAN relaxed. r²SCAN found the structures, and the hybrids are single points there. DD-PBE0 has 1/ε∞ of exact exchange, and HISS is a double range-separated hybrid. Each site is an O that was chosen at random, apart from its cell's others. \"HSE06, relaxed\" is no single point, but has each structure converged again in HSE06. At each charge DFT relaxed starting structures about the site. Where a first round of those gave a form of the wanted sort, with an even number of electrons, a learned potential proposed more. The lowest form of that sort was taken, which needn't be the lowest in the cell. Where hops were searched, it then settled, step by step, into any lower minimum that it reaches with its charge kept, either over less than 0.2 eV or, if that minimum is no hop away, by a way no higher than its lowest hop. The film wasn't annealed about it. At −1 it's the ion N³⁻ at the chosen O's site, or within 2.5 Å of it. At 0 that N has one hole, and at +1 it's bonded to a neighbouring O, wherever the two then lie. A lone N with two holes, or one that is bonded to several O, wasn't searched. A single hole counts as trapped if two atoms have at least 0.45 of its spin in r²SCAN, by Hirshfeld's moments. r²SCAN tends to spread a hole, and to distort the film too little about it. It may find none where a hybrid would, and the hybrids' single points may bind one too weakly. That, or a missed form, would make the correlation energy U too low. A formation energy has the Fermi level at the same method's conduction edge, counts N from ½N₂ and O from ½O₂ at rest, and has Kumagai and Oba's correction for a charge's images. A level (q/q′) is the Fermi level at which those charges' lowest forms tie. Unless they say otherwise, levels are counted from the same method's conduction edge in the perfect cell, with its atoms at rest, so a positive one is in the band. The valence edge is that cell's highest filled level, and a level under it means that the holes would rather be in the band. Two charges' forms may lie at different places, and what is calculated from both then includes the energy of that move. A site that has no such form, as one that traps nothing, has no value. Two sites that lead to one form count once. The methods share their sites, so they can agree on a difference that is only the sites' scatter. At 30 sites of ten such defects in three compositions, r²SCAN's search was repeated with up to twice the starts and other random shakes. Of their 55 forms, 51 kept their energy within 0.05 eV. The other four differed by 0.3 to 0.5 eV (20 to 35% of r²SCAN's mean gap), two each way, so a search can miss a lower form. In cells four times as large, relaxed again in r²SCAN at the lower cutoff and with no new search, 55 formation energies moved by 0.13 eV, and 39 levels by 0.12 (root mean squares; both about 9% of that gap). Those of charged added O, of two holes and of two trapped electrons moved by up to 0.5. At the same structures, 16 r²SCAN levels differed in VASP by 0.04 eV, and 47 formation energies by 0.08 (root mean squares; 3 and 6% of that gap). From each method's conduction edge, 27 two-electron levels of added O, and of N, F or Cl in an O's place, lay on average 0.60 eV higher in r²SCAN than in the RPA with G₀W₀'s edge, and 0.42 higher in HSE06 (20 and 14% of G₀W₀'s gap). DD-PBE0's and HISS's differed from the RPA's by 2 and 4% of it (root mean squares). No energy or level of this defect in an amorphous film was compared with a measurement, so those and their trends with composition are unchecked. In crystals, the enthalpies of making Zn₃N₂, GaN and InN from their metals' oxides and N₂, with O₂ given off, were compared with measured ones, at 298 K and with r²SCAN's harmonic modes. HSE06's were 8% too low (0.39 eV for each N; a root mean square), which misses our bar of 0.2 eV, DD-PBE0's 8%, r²SCAN's 6% and HISS's 3%. HSE06's changes between metals were off by 22% of the measured changes, within our bar of 50%. In crystalline ZnO, the (0/−1) level's depth under the conduction edge was compared with a measured optical threshold. HSE06's was 45% too shallow (0.95 eV), which misses our bar of 0.3 eV, r²SCAN's 72%, DD-PBE0's 30% and HISS's 27%, though a threshold can overstate a level's depth. There HSE06 puts most of the neutral form's hole on N, as is observed. The level's change between oxides is unchecked. HSE06's gap of amorphous InGaZnO₄ is 21% under measured ones, and DD-PBE0's and HISS's are 8 to 9% over."], "members": [{"member": "In:Ga:Zn = 0:2:1, cooled at 10 K/ps", "note": "Over 16 of 16 sites, with a standard error of about 0.10.", "r²SCAN": -1.0, "HSE06": -1.39, "DD-PBE0": -1.92, "HISS": -1.69, "HSE06, relaxed": -1.41}, {"member": "In:Ga:Zn = 1:2:1, cooled at 10 K/ps", "note": "Over 15 of 16 sites, with a standard error of about 0.10.", "r²SCAN": -0.61, "HSE06": -0.95, "DD-PBE0": -1.38, "HISS": -1.23, "HSE06, relaxed": -0.99}, {"member": "In:Ga:Zn = 2:2:1, cooled at 10 K/ps", "note": "Over 14 of 16 sites, with a standard error of about 0.09.", "r²SCAN": -0.47, "HSE06": -0.77, "DD-PBE0": -1.15, "HISS": -1.01, "HSE06, relaxed": -0.81}, {"member": "In:Ga:Zn = 3:2:1, cooled at 10 K/ps", "note": "Over 14 of 16 sites, with a standard error of about 0.09.", "r²SCAN": -0.57, "HSE06": -0.87, "DD-PBE0": -1.23, "HISS": -1.18, "HSE06, relaxed": -0.92}], "agreement": {"margin": 0.14, "all methods": {"on_each_member's_sign": {"agree": 4, "disagree": 0}, "on_each_pair's_order": {"agree": 3, "disagree": 0, "too_close_to_tell": 3}}, "HSE06 against r²SCAN": {"on_each_member's_sign": {"agree": 4, "disagree": 0}, "on_each_pair's_order": {"agree": 3, "disagree": 0, "too_close_to_tell": 3}, "mean_difference": -0.333, "mean_absolute_difference_as_percent_of_the_mean_size": 50.2, "mean_absolute_difference_in_changes_between_members_as_percent_of_their_mean_size": 19.0}, "DD-PBE0 against r²SCAN": {"on_each_member's_sign": {"agree": 4, "disagree": 0}, "on_each_pair's_order": {"agree": 3, "disagree": 0, "too_close_to_tell": 3}, "mean_difference": -0.757, "mean_absolute_difference_as_percent_of_the_mean_size": 114.3, "mean_absolute_difference_in_changes_between_members_as_percent_of_their_mean_size": 53.4}, "HISS against r²SCAN": {"on_each_member's_sign": {"agree": 4, "disagree": 0}, "on_each_pair's_order": {"agree": 3, "disagree": 0, "too_close_to_tell": 3}, "mean_difference": -0.615, "mean_absolute_difference_as_percent_of_the_mean_size": 92.8, "mean_absolute_difference_in_changes_between_members_as_percent_of_their_mean_size": 28.2}, "HSE06, relaxed against r²SCAN": {"on_each_member's_sign": {"agree": 4, "disagree": 0}, "on_each_pair's_order": {"agree": 3, "disagree": 0, "too_close_to_tell": 3}, "mean_difference": -0.37, "mean_absolute_difference_as_percent_of_the_mean_size": 55.8, "mean_absolute_difference_in_changes_between_members_as_percent_of_their_mean_size": 14.7}}}, {"quantity": "the mean over sites of the level (+1/−1) over the valence edge, in eV", "methods_and_checks": ["Plane-wave PAW DFT in our DFT code, in periodic amorphous cells of about 72 metal atoms that a learned potential quenched and r²SCAN relaxed. r²SCAN found the structures, and the hybrids are single points there. DD-PBE0 has 1/ε∞ of exact exchange, and HISS is a double range-separated hybrid. Each site is an O that was chosen at random, apart from its cell's others. \"HSE06, relaxed\" is no single point, but has each structure converged again in HSE06. At each charge DFT relaxed starting structures about the site. Where a first round of those gave a form of the wanted sort, with an even number of electrons, a learned potential proposed more. The lowest form of that sort was taken, which needn't be the lowest in the cell. Where hops were searched, it then settled, step by step, into any lower minimum that it reaches with its charge kept, either over less than 0.2 eV or, if that minimum is no hop away, by a way no higher than its lowest hop. The film wasn't annealed about it. At −1 it's the ion N³⁻ at the chosen O's site, or within 2.5 Å of it. At 0 that N has one hole, and at +1 it's bonded to a neighbouring O, wherever the two then lie. A lone N with two holes, or one that is bonded to several O, wasn't searched. A single hole counts as trapped if two atoms have at least 0.45 of its spin in r²SCAN, by Hirshfeld's moments. r²SCAN tends to spread a hole, and to distort the film too little about it. It may find none where a hybrid would, and the hybrids' single points may bind one too weakly. That, or a missed form, would make the correlation energy U too low. A formation energy has the Fermi level at the same method's conduction edge, counts N from ½N₂ and O from ½O₂ at rest, and has Kumagai and Oba's correction for a charge's images. A level (q/q′) is the Fermi level at which those charges' lowest forms tie. Unless they say otherwise, levels are counted from the same method's conduction edge in the perfect cell, with its atoms at rest, so a positive one is in the band. The valence edge is that cell's highest filled level, and a level under it means that the holes would rather be in the band. Two charges' forms may lie at different places, and what is calculated from both then includes the energy of that move. A site that has no such form, as one that traps nothing, has no value. Two sites that lead to one form count once. The methods share their sites, so they can agree on a difference that is only the sites' scatter. At 30 sites of ten such defects in three compositions, r²SCAN's search was repeated with up to twice the starts and other random shakes. Of their 55 forms, 51 kept their energy within 0.05 eV. The other four differed by 0.3 to 0.5 eV (20 to 35% of r²SCAN's mean gap), two each way, so a search can miss a lower form. In cells four times as large, relaxed again in r²SCAN at the lower cutoff and with no new search, 55 formation energies moved by 0.13 eV, and 39 levels by 0.12 (root mean squares; both about 9% of that gap). Those of charged added O, of two holes and of two trapped electrons moved by up to 0.5. At the same structures, 16 r²SCAN levels differed in VASP by 0.04 eV, and 47 formation energies by 0.08 (root mean squares; 3 and 6% of that gap). From each method's conduction edge, 27 two-electron levels of added O, and of N, F or Cl in an O's place, lay on average 0.60 eV higher in r²SCAN than in the RPA with G₀W₀'s edge, and 0.42 higher in HSE06 (20 and 14% of G₀W₀'s gap). DD-PBE0's and HISS's differed from the RPA's by 2 and 4% of it (root mean squares). No energy or level of this defect in an amorphous film was compared with a measurement, so those and their trends with composition are unchecked. In crystals, the enthalpies of making Zn₃N₂, GaN and InN from their metals' oxides and N₂, with O₂ given off, were compared with measured ones, at 298 K and with r²SCAN's harmonic modes. HSE06's were 8% too low (0.39 eV for each N; a root mean square), which misses our bar of 0.2 eV, DD-PBE0's 8%, r²SCAN's 6% and HISS's 3%. HSE06's changes between metals were off by 22% of the measured changes, within our bar of 50%. In crystalline ZnO, the (0/−1) level's depth under the conduction edge was compared with a measured optical threshold. HSE06's was 45% too shallow (0.95 eV), which misses our bar of 0.3 eV, r²SCAN's 72%, DD-PBE0's 30% and HISS's 27%, though a threshold can overstate a level's depth. There HSE06 puts most of the neutral form's hole on N, as is observed. The level's change between oxides is unchecked. HSE06's gap of amorphous InGaZnO₄ is 21% under measured ones, and DD-PBE0's and HISS's are 8 to 9% over."], "members": [{"member": "In:Ga:Zn = 0:2:1, cooled at 10 K/ps", "note": "Over 16 of 16 sites, with a standard error of about 0.07.", "r²SCAN": 0.68, "HSE06": 1.65, "DD-PBE0": 2.42, "HISS": 2.15, "HSE06, relaxed": 1.66}, {"member": "In:Ga:Zn = 1:2:1, cooled at 10 K/ps", "note": "Over 16 of 16 sites, with a standard error of about 0.06.", "r²SCAN": 0.83, "HSE06": 1.77, "DD-PBE0": 2.38, "HISS": 2.28, "HSE06, relaxed": 1.79}, {"member": "In:Ga:Zn = 2:2:1, cooled at 10 K/ps", "note": "Over 14 of 16 sites, with a standard error of about 0.06.", "r²SCAN": 0.74, "HSE06": 1.69, "DD-PBE0": 2.24, "HISS": 2.21, "HSE06, relaxed": 1.7}, {"member": "In:Ga:Zn = 3:2:1, cooled at 10 K/ps", "note": "Over 13 of 16 sites, with a standard error of about 0.07.", "r²SCAN": 0.64, "HSE06": 1.55, "DD-PBE0": 2.04, "HISS": 2.05, "HSE06, relaxed": 1.59}], "agreement": {"margin": 0.1, "all methods": {"on_each_member's_sign": {"agree": 4, "disagree": 0}, "on_each_pair's_order": {"agree": 1, "disagree": 0, "too_close_to_tell": 5}}, "HSE06 against r²SCAN": {"on_each_member's_sign": {"agree": 4, "disagree": 0}, "on_each_pair's_order": {"agree": 2, "disagree": 0, "too_close_to_tell": 4}, "mean_difference": 0.943, "mean_absolute_difference_as_percent_of_the_mean_size": 130.4, "mean_absolute_difference_in_changes_between_members_as_percent_of_their_mean_size": 30.2}, "DD-PBE0 against r²SCAN": {"on_each_member's_sign": {"agree": 4, "disagree": 0}, "on_each_pair's_order": {"agree": 1, "disagree": 0, "too_close_to_tell": 5}, "mean_difference": 1.55, "mean_absolute_difference_as_percent_of_the_mean_size": 214.2, "mean_absolute_difference_in_changes_between_members_as_percent_of_their_mean_size": 169.8}, "HISS against r²SCAN": {"on_each_member's_sign": {"agree": 4, "disagree": 0}, "on_each_pair's_order": {"agree": 2, "disagree": 0, "too_close_to_tell": 4}, "mean_difference": 1.45, "mean_absolute_difference_as_percent_of_the_mean_size": 200.7, "mean_absolute_difference_in_changes_between_members_as_percent_of_their_mean_size": 31.7}, "HSE06, relaxed against r²SCAN": {"on_each_member's_sign": {"agree": 4, "disagree": 0}, "on_each_pair's_order": {"agree": 2, "disagree": 0, "too_close_to_tell": 4}, "mean_difference": 0.963, "mean_absolute_difference_as_percent_of_the_mean_size": 133.2, "mean_absolute_difference_in_changes_between_members_as_percent_of_their_mean_size": 14.3}}}, {"quantity": "the mean over sites of the level (+1/0) over the valence edge, in eV", "methods_and_checks": ["Plane-wave PAW DFT in our DFT code, in periodic amorphous cells of about 72 metal atoms that a learned potential quenched and r²SCAN relaxed. r²SCAN found the structures, and the hybrids are single points there. DD-PBE0 has 1/ε∞ of exact exchange, and HISS is a double range-separated hybrid. Each site is an O that was chosen at random, apart from its cell's others. \"HSE06, relaxed\" is no single point, but has each structure converged again in HSE06. At each charge DFT relaxed starting structures about the site. Where a first round of those gave a form of the wanted sort, with an even number of electrons, a learned potential proposed more. The lowest form of that sort was taken, which needn't be the lowest in the cell. Where hops were searched, it then settled, step by step, into any lower minimum that it reaches with its charge kept, either over less than 0.2 eV or, if that minimum is no hop away, by a way no higher than its lowest hop. The film wasn't annealed about it. At −1 it's the ion N³⁻ at the chosen O's site, or within 2.5 Å of it. At 0 that N has one hole, and at +1 it's bonded to a neighbouring O, wherever the two then lie. A lone N with two holes, or one that is bonded to several O, wasn't searched. A single hole counts as trapped if two atoms have at least 0.45 of its spin in r²SCAN, by Hirshfeld's moments. r²SCAN tends to spread a hole, and to distort the film too little about it. It may find none where a hybrid would, and the hybrids' single points may bind one too weakly. That, or a missed form, would make the correlation energy U too low. A formation energy has the Fermi level at the same method's conduction edge, counts N from ½N₂ and O from ½O₂ at rest, and has Kumagai and Oba's correction for a charge's images. A level (q/q′) is the Fermi level at which those charges' lowest forms tie. Unless they say otherwise, levels are counted from the same method's conduction edge in the perfect cell, with its atoms at rest, so a positive one is in the band. The valence edge is that cell's highest filled level, and a level under it means that the holes would rather be in the band. Two charges' forms may lie at different places, and what is calculated from both then includes the energy of that move. A site that has no such form, as one that traps nothing, has no value. Two sites that lead to one form count once. The methods share their sites, so they can agree on a difference that is only the sites' scatter. At 30 sites of ten such defects in three compositions, r²SCAN's search was repeated with up to twice the starts and other random shakes. Of their 55 forms, 51 kept their energy within 0.05 eV. The other four differed by 0.3 to 0.5 eV (20 to 35% of r²SCAN's mean gap), two each way, so a search can miss a lower form. In cells four times as large, relaxed again in r²SCAN at the lower cutoff and with no new search, 55 formation energies moved by 0.13 eV, and 39 levels by 0.12 (root mean squares; both about 9% of that gap). Those of charged added O, of two holes and of two trapped electrons moved by up to 0.5. At the same structures, 16 r²SCAN levels differed in VASP by 0.04 eV, and 47 formation energies by 0.08 (root mean squares; 3 and 6% of that gap). From each method's conduction edge, 27 two-electron levels of added O, and of N, F or Cl in an O's place, lay on average 0.60 eV higher in r²SCAN than in the RPA with G₀W₀'s edge, and 0.42 higher in HSE06 (20 and 14% of G₀W₀'s gap). DD-PBE0's and HISS's differed from the RPA's by 2 and 4% of it (root mean squares). No energy or level of this defect in an amorphous film was compared with a measurement, so those and their trends with composition are unchecked. In crystals, the enthalpies of making Zn₃N₂, GaN and InN from their metals' oxides and N₂, with O₂ given off, were compared with measured ones, at 298 K and with r²SCAN's harmonic modes. HSE06's were 8% too low (0.39 eV for each N; a root mean square), which misses our bar of 0.2 eV, DD-PBE0's 8%, r²SCAN's 6% and HISS's 3%. HSE06's changes between metals were off by 22% of the measured changes, within our bar of 50%. In crystalline ZnO, the (0/−1) level's depth under the conduction edge was compared with a measured optical threshold. HSE06's was 45% too shallow (0.95 eV), which misses our bar of 0.3 eV, r²SCAN's 72%, DD-PBE0's 30% and HISS's 27%, though a threshold can overstate a level's depth. There HSE06 puts most of the neutral form's hole on N, as is observed. The level's change between oxides is unchecked. HSE06's gap of amorphous InGaZnO₄ is 21% under measured ones, and DD-PBE0's and HISS's are 8 to 9% over."], "members": [{"member": "In:Ga:Zn = 0:2:1, cooled at 10 K/ps", "note": "Over 16 of 16 sites, with a standard error of about 0.07.", "r²SCAN": 0.49, "HSE06": 1.6, "DD-PBE0": 2.32, "HISS": 1.96, "HSE06, relaxed": 1.62}, {"member": "In:Ga:Zn = 1:2:1, cooled at 10 K/ps", "note": "Over 15 of 16 sites, with a standard error of about 0.14.", "r²SCAN": 0.66, "HSE06": 1.74, "DD-PBE0": 2.31, "HISS": 2.08, "HSE06, relaxed": 1.76}, {"member": "In:Ga:Zn = 2:2:1, cooled at 10 K/ps", "note": "Over 14 of 16 sites, with a standard error of about 0.10.", "r²SCAN": 0.57, "HSE06": 1.62, "DD-PBE0": 2.14, "HISS": 1.95, "HSE06, relaxed": 1.64}, {"member": "In:Ga:Zn = 3:2:1, cooled at 10 K/ps", "note": "Over 15 of 16 sites, with a standard error of about 0.09.", "r²SCAN": 0.55, "HSE06": 1.6, "DD-PBE0": 2.07, "HISS": 1.97, "HSE06, relaxed": 1.64}], "agreement": {"margin": 0.19, "all methods": {"on_each_member's_sign": {"agree": 4, "disagree": 0}, "on_each_pair's_order": {"agree": 0, "disagree": 0, "too_close_to_tell": 6}}, "HSE06 against r²SCAN": {"on_each_member's_sign": {"agree": 4, "disagree": 0}, "on_each_pair's_order": {"agree": 0, "disagree": 0, "too_close_to_tell": 6}, "mean_difference": 1.07, "mean_absolute_difference_as_percent_of_the_mean_size": 189.0, "mean_absolute_difference_in_changes_between_members_as_percent_of_their_mean_size": null}, "DD-PBE0 against r²SCAN": {"on_each_member's_sign": {"agree": 4, "disagree": 0}, "on_each_pair's_order": {"agree": 0, "disagree": 0, "too_close_to_tell": 6}, "mean_difference": 1.64, "mean_absolute_difference_as_percent_of_the_mean_size": 289.4, "mean_absolute_difference_in_changes_between_members_as_percent_of_their_mean_size": null}, "HISS against r²SCAN": {"on_each_member's_sign": {"agree": 4, "disagree": 0}, "on_each_pair's_order": {"agree": 0, "disagree": 0, "too_close_to_tell": 6}, "mean_difference": 1.42, "mean_absolute_difference_as_percent_of_the_mean_size": 250.7, "mean_absolute_difference_in_changes_between_members_as_percent_of_their_mean_size": null}, "HSE06, relaxed against r²SCAN": {"on_each_member's_sign": {"agree": 4, "disagree": 0}, "on_each_pair's_order": {"agree": 0, "disagree": 0, "too_close_to_tell": 6}, "mean_difference": 1.1, "mean_absolute_difference_as_percent_of_the_mean_size": 193.4, "mean_absolute_difference_in_changes_between_members_as_percent_of_their_mean_size": null}}}, {"quantity": "the mean over sites of the level (0/−1) over the valence edge, in eV", "methods_and_checks": ["Plane-wave PAW DFT in our DFT code, in periodic amorphous cells of about 72 metal atoms that a learned potential quenched and r²SCAN relaxed. r²SCAN found the structures, and the hybrids are single points there. DD-PBE0 has 1/ε∞ of exact exchange, and HISS is a double range-separated hybrid. Each site is an O that was chosen at random, apart from its cell's others. \"HSE06, relaxed\" is no single point, but has each structure converged again in HSE06. At each charge DFT relaxed starting structures about the site. Where a first round of those gave a form of the wanted sort, with an even number of electrons, a learned potential proposed more. The lowest form of that sort was taken, which needn't be the lowest in the cell. Where hops were searched, it then settled, step by step, into any lower minimum that it reaches with its charge kept, either over less than 0.2 eV or, if that minimum is no hop away, by a way no higher than its lowest hop. The film wasn't annealed about it. At −1 it's the ion N³⁻ at the chosen O's site, or within 2.5 Å of it. At 0 that N has one hole, and at +1 it's bonded to a neighbouring O, wherever the two then lie. A lone N with two holes, or one that is bonded to several O, wasn't searched. A single hole counts as trapped if two atoms have at least 0.45 of its spin in r²SCAN, by Hirshfeld's moments. r²SCAN tends to spread a hole, and to distort the film too little about it. It may find none where a hybrid would, and the hybrids' single points may bind one too weakly. That, or a missed form, would make the correlation energy U too low. A formation energy has the Fermi level at the same method's conduction edge, counts N from ½N₂ and O from ½O₂ at rest, and has Kumagai and Oba's correction for a charge's images. A level (q/q′) is the Fermi level at which those charges' lowest forms tie. Unless they say otherwise, levels are counted from the same method's conduction edge in the perfect cell, with its atoms at rest, so a positive one is in the band. The valence edge is that cell's highest filled level, and a level under it means that the holes would rather be in the band. Two charges' forms may lie at different places, and what is calculated from both then includes the energy of that move. A site that has no such form, as one that traps nothing, has no value. Two sites that lead to one form count once. The methods share their sites, so they can agree on a difference that is only the sites' scatter. At 30 sites of ten such defects in three compositions, r²SCAN's search was repeated with up to twice the starts and other random shakes. Of their 55 forms, 51 kept their energy within 0.05 eV. The other four differed by 0.3 to 0.5 eV (20 to 35% of r²SCAN's mean gap), two each way, so a search can miss a lower form. In cells four times as large, relaxed again in r²SCAN at the lower cutoff and with no new search, 55 formation energies moved by 0.13 eV, and 39 levels by 0.12 (root mean squares; both about 9% of that gap). Those of charged added O, of two holes and of two trapped electrons moved by up to 0.5. At the same structures, 16 r²SCAN levels differed in VASP by 0.04 eV, and 47 formation energies by 0.08 (root mean squares; 3 and 6% of that gap). From each method's conduction edge, 27 two-electron levels of added O, and of N, F or Cl in an O's place, lay on average 0.60 eV higher in r²SCAN than in the RPA with G₀W₀'s edge, and 0.42 higher in HSE06 (20 and 14% of G₀W₀'s gap). DD-PBE0's and HISS's differed from the RPA's by 2 and 4% of it (root mean squares). No energy or level of this defect in an amorphous film was compared with a measurement, so those and their trends with composition are unchecked. In crystals, the enthalpies of making Zn₃N₂, GaN and InN from their metals' oxides and N₂, with O₂ given off, were compared with measured ones, at 298 K and with r²SCAN's harmonic modes. HSE06's were 8% too low (0.39 eV for each N; a root mean square), which misses our bar of 0.2 eV, DD-PBE0's 8%, r²SCAN's 6% and HISS's 3%. HSE06's changes between metals were off by 22% of the measured changes, within our bar of 50%. In crystalline ZnO, the (0/−1) level's depth under the conduction edge was compared with a measured optical threshold. HSE06's was 45% too shallow (0.95 eV), which misses our bar of 0.3 eV, r²SCAN's 72%, DD-PBE0's 30% and HISS's 27%, though a threshold can overstate a level's depth. There HSE06 puts most of the neutral form's hole on N, as is observed. The level's change between oxides is unchecked. HSE06's gap of amorphous InGaZnO₄ is 21% under measured ones, and DD-PBE0's and HISS's are 8 to 9% over."], "members": [{"member": "In:Ga:Zn = 0:2:1, cooled at 10 K/ps", "note": "Over 16 of 16 sites, with a standard error of about 0.12.", "r²SCAN": 0.86, "HSE06": 1.69, "DD-PBE0": 2.51, "HISS": 2.35, "HSE06, relaxed": 1.7}, {"member": "In:Ga:Zn = 1:2:1, cooled at 10 K/ps", "note": "Over 15 of 16 sites, with a standard error of about 0.11.", "r²SCAN": 0.97, "HSE06": 1.78, "DD-PBE0": 2.42, "HISS": 2.43, "HSE06, relaxed": 1.79}, {"member": "In:Ga:Zn = 2:2:1, cooled at 10 K/ps", "note": "Over 14 of 16 sites, with a standard error of about 0.10.", "r²SCAN": 0.91, "HSE06": 1.73, "DD-PBE0": 2.32, "HISS": 2.42, "HSE06, relaxed": 1.74}, {"member": "In:Ga:Zn = 3:2:1, cooled at 10 K/ps", "note": "Over 14 of 16 sites, with a standard error of about 0.09.", "r²SCAN": 0.77, "HSE06": 1.55, "DD-PBE0": 2.05, "HISS": 2.18, "HSE06, relaxed": 1.59}], "agreement": {"margin": 0.17, "all methods": {"on_each_member's_sign": {"agree": 4, "disagree": 0}, "on_each_pair's_order": {"agree": 1, "disagree": 0, "too_close_to_tell": 5}}, "HSE06 against r²SCAN": {"on_each_member's_sign": {"agree": 4, "disagree": 0}, "on_each_pair's_order": {"agree": 1, "disagree": 0, "too_close_to_tell": 5}, "mean_difference": 0.81, "mean_absolute_difference_as_percent_of_the_mean_size": 92.3, "mean_absolute_difference_in_changes_between_members_as_percent_of_their_mean_size": null}, "DD-PBE0 against r²SCAN": {"on_each_member's_sign": {"agree": 4, "disagree": 0}, "on_each_pair's_order": {"agree": 1, "disagree": 0, "too_close_to_tell": 5}, "mean_difference": 1.45, "mean_absolute_difference_as_percent_of_the_mean_size": 165.0, "mean_absolute_difference_in_changes_between_members_as_percent_of_their_mean_size": null}, "HISS against r²SCAN": {"on_each_member's_sign": {"agree": 4, "disagree": 0}, "on_each_pair's_order": {"agree": 1, "disagree": 0, "too_close_to_tell": 5}, "mean_difference": 1.47, "mean_absolute_difference_as_percent_of_the_mean_size": 167.2, "mean_absolute_difference_in_changes_between_members_as_percent_of_their_mean_size": null}, "HSE06, relaxed against r²SCAN": {"on_each_member's_sign": {"agree": 4, "disagree": 0}, "on_each_pair's_order": {"agree": 1, "disagree": 0, "too_close_to_tell": 5}, "mean_difference": 0.828, "mean_absolute_difference_as_percent_of_the_mean_size": 94.3, "mean_absolute_difference_in_changes_between_members_as_percent_of_their_mean_size": null}}}, {"quantity": "the mean over sites of the correlation energy U, which is the second electron's level less the first's, in eV", "methods_and_checks": ["Plane-wave PAW DFT in our DFT code, in periodic amorphous cells of about 72 metal atoms that a learned potential quenched and r²SCAN relaxed. r²SCAN found the structures, and the hybrids are single points there. DD-PBE0 has 1/ε∞ of exact exchange, and HISS is a double range-separated hybrid. Each site is an O that was chosen at random, apart from its cell's others. \"HSE06, relaxed\" is no single point, but has each structure converged again in HSE06. At each charge DFT relaxed starting structures about the site. Where a first round of those gave a form of the wanted sort, with an even number of electrons, a learned potential proposed more. The lowest form of that sort was taken, which needn't be the lowest in the cell. Where hops were searched, it then settled, step by step, into any lower minimum that it reaches with its charge kept, either over less than 0.2 eV or, if that minimum is no hop away, by a way no higher than its lowest hop. The film wasn't annealed about it. At −1 it's the ion N³⁻ at the chosen O's site, or within 2.5 Å of it. At 0 that N has one hole, and at +1 it's bonded to a neighbouring O, wherever the two then lie. A lone N with two holes, or one that is bonded to several O, wasn't searched. A single hole counts as trapped if two atoms have at least 0.45 of its spin in r²SCAN, by Hirshfeld's moments. r²SCAN tends to spread a hole, and to distort the film too little about it. It may find none where a hybrid would, and the hybrids' single points may bind one too weakly. That, or a missed form, would make the correlation energy U too low. A formation energy has the Fermi level at the same method's conduction edge, counts N from ½N₂ and O from ½O₂ at rest, and has Kumagai and Oba's correction for a charge's images. A level (q/q′) is the Fermi level at which those charges' lowest forms tie. Unless they say otherwise, levels are counted from the same method's conduction edge in the perfect cell, with its atoms at rest, so a positive one is in the band. The valence edge is that cell's highest filled level, and a level under it means that the holes would rather be in the band. Two charges' forms may lie at different places, and what is calculated from both then includes the energy of that move. A site that has no such form, as one that traps nothing, has no value. Two sites that lead to one form count once. The methods share their sites, so they can agree on a difference that is only the sites' scatter. At 30 sites of ten such defects in three compositions, r²SCAN's search was repeated with up to twice the starts and other random shakes. Of their 55 forms, 51 kept their energy within 0.05 eV. The other four differed by 0.3 to 0.5 eV (20 to 35% of r²SCAN's mean gap), two each way, so a search can miss a lower form. In cells four times as large, relaxed again in r²SCAN at the lower cutoff and with no new search, 55 formation energies moved by 0.13 eV, and 39 levels by 0.12 (root mean squares; both about 9% of that gap). Those of charged added O, of two holes and of two trapped electrons moved by up to 0.5. At the same structures, 16 r²SCAN levels differed in VASP by 0.04 eV, and 47 formation energies by 0.08 (root mean squares; 3 and 6% of that gap). From each method's conduction edge, 27 two-electron levels of added O, and of N, F or Cl in an O's place, lay on average 0.60 eV higher in r²SCAN than in the RPA with G₀W₀'s edge, and 0.42 higher in HSE06 (20 and 14% of G₀W₀'s gap). DD-PBE0's and HISS's differed from the RPA's by 2 and 4% of it (root mean squares). No energy or level of this defect in an amorphous film was compared with a measurement, so those and their trends with composition are unchecked. In crystals, the enthalpies of making Zn₃N₂, GaN and InN from their metals' oxides and N₂, with O₂ given off, were compared with measured ones, at 298 K and with r²SCAN's harmonic modes. HSE06's were 8% too low (0.39 eV for each N; a root mean square), which misses our bar of 0.2 eV, DD-PBE0's 8%, r²SCAN's 6% and HISS's 3%. HSE06's changes between metals were off by 22% of the measured changes, within our bar of 50%. In crystalline ZnO, the (0/−1) level's depth under the conduction edge was compared with a measured optical threshold. HSE06's was 45% too shallow (0.95 eV), which misses our bar of 0.3 eV, r²SCAN's 72%, DD-PBE0's 30% and HISS's 27%, though a threshold can overstate a level's depth. There HSE06 puts most of the neutral form's hole on N, as is observed. The level's change between oxides is unchecked. HSE06's gap of amorphous InGaZnO₄ is 21% under measured ones, and DD-PBE0's and HISS's are 8 to 9% over."], "members": [{"member": "In:Ga:Zn = 0:2:1, cooled at 10 K/ps", "note": "Over 16 of 16 sites, with a standard error of about 0.13.", "r²SCAN": 0.36, "HSE06": 0.09, "DD-PBE0": 0.19, "HISS": 0.38, "HSE06, relaxed": 0.09}, {"member": "In:Ga:Zn = 1:2:1, cooled at 10 K/ps", "note": "Over 15 of 16 sites, with a standard error of about 0.21.", "r²SCAN": 0.31, "HSE06": 0.04, "DD-PBE0": 0.1, "HISS": 0.35, "HSE06, relaxed": 0.03}, {"member": "In:Ga:Zn = 2:2:1, cooled at 10 K/ps", "note": "Over 13 of 16 sites, with a standard error of about 0.18.", "r²SCAN": 0.37, "HSE06": 0.14, "DD-PBE0": 0.21, "HISS": 0.5, "HSE06, relaxed": 0.12}, {"member": "In:Ga:Zn = 3:2:1, cooled at 10 K/ps", "note": "Over 13 of 16 sites, with a standard error of about 0.09.", "r²SCAN": 0.3, "HSE06": 0.03, "DD-PBE0": 0.06, "HISS": 0.3, "HSE06, relaxed": 0.02}], "agreement": {"margin": 0.3, "all methods": {"on_each_member's_sign": {"agree": 0, "disagree": 0, "too_close_to_tell": 4}, "on_each_pair's_order": {"agree": 0, "disagree": 0, "too_close_to_tell": 6}}, "HSE06 against r²SCAN": {"on_each_member's_sign": {"agree": 0, "disagree": 0, "too_close_to_tell": 4}, "on_each_pair's_order": {"agree": 0, "disagree": 0, "too_close_to_tell": 6}, "mean_difference": -0.26, "mean_absolute_difference_as_percent_of_the_mean_size": 77.6, "mean_absolute_difference_in_changes_between_members_as_percent_of_their_mean_size": null}, "DD-PBE0 against r²SCAN": {"on_each_member's_sign": {"agree": 0, "disagree": 0, "too_close_to_tell": 4}, "on_each_pair's_order": {"agree": 0, "disagree": 0, "too_close_to_tell": 6}, "mean_difference": -0.195, "mean_absolute_difference_as_percent_of_the_mean_size": 58.2, "mean_absolute_difference_in_changes_between_members_as_percent_of_their_mean_size": null}, "HISS against r²SCAN": {"on_each_member's_sign": {"agree": 3, "disagree": 0, "too_close_to_tell": 1}, "on_each_pair's_order": {"agree": 0, "disagree": 0, "too_close_to_tell": 6}, "mean_difference": 0.0475, "mean_absolute_difference_as_percent_of_the_mean_size": 14.2, "mean_absolute_difference_in_changes_between_members_as_percent_of_their_mean_size": null}, "HSE06, relaxed against r²SCAN": {"on_each_member's_sign": {"agree": 0, "disagree": 0, "too_close_to_tell": 4}, "on_each_pair's_order": {"agree": 0, "disagree": 0, "too_close_to_tell": 6}, "mean_difference": -0.27, "mean_absolute_difference_as_percent_of_the_mean_size": 80.6, "mean_absolute_difference_in_changes_between_members_as_percent_of_their_mean_size": null}}}, {"quantity": "the mean over sites of the formation energy at charge +1, in eV", "methods_and_checks": ["Plane-wave PAW DFT in our DFT code, in periodic amorphous cells of about 72 metal atoms that a learned potential quenched and r²SCAN relaxed. r²SCAN found the structures, and the hybrids are single points there. DD-PBE0 has 1/ε∞ of exact exchange, and HISS is a double range-separated hybrid. Each site is an O that was chosen at random, apart from its cell's others. \"HSE06, relaxed\" is no single point, but has each structure converged again in HSE06. At each charge DFT relaxed starting structures about the site. Where a first round of those gave a form of the wanted sort, with an even number of electrons, a learned potential proposed more. The lowest form of that sort was taken, which needn't be the lowest in the cell. Where hops were searched, it then settled, step by step, into any lower minimum that it reaches with its charge kept, either over less than 0.2 eV or, if that minimum is no hop away, by a way no higher than its lowest hop. The film wasn't annealed about it. At −1 it's the ion N³⁻ at the chosen O's site, or within 2.5 Å of it. At 0 that N has one hole, and at +1 it's bonded to a neighbouring O, wherever the two then lie. A lone N with two holes, or one that is bonded to several O, wasn't searched. A single hole counts as trapped if two atoms have at least 0.45 of its spin in r²SCAN, by Hirshfeld's moments. r²SCAN tends to spread a hole, and to distort the film too little about it. It may find none where a hybrid would, and the hybrids' single points may bind one too weakly. That, or a missed form, would make the correlation energy U too low. A formation energy has the Fermi level at the same method's conduction edge, counts N from ½N₂ and O from ½O₂ at rest, and has Kumagai and Oba's correction for a charge's images. A level (q/q′) is the Fermi level at which those charges' lowest forms tie. Unless they say otherwise, levels are counted from the same method's conduction edge in the perfect cell, with its atoms at rest, so a positive one is in the band. The valence edge is that cell's highest filled level, and a level under it means that the holes would rather be in the band. Two charges' forms may lie at different places, and what is calculated from both then includes the energy of that move. A site that has no such form, as one that traps nothing, has no value. Two sites that lead to one form count once. The methods share their sites, so they can agree on a difference that is only the sites' scatter. At 30 sites of ten such defects in three compositions, r²SCAN's search was repeated with up to twice the starts and other random shakes. Of their 55 forms, 51 kept their energy within 0.05 eV. The other four differed by 0.3 to 0.5 eV (20 to 35% of r²SCAN's mean gap), two each way, so a search can miss a lower form. In cells four times as large, relaxed again in r²SCAN at the lower cutoff and with no new search, 55 formation energies moved by 0.13 eV, and 39 levels by 0.12 (root mean squares; both about 9% of that gap). Those of charged added O, of two holes and of two trapped electrons moved by up to 0.5. At the same structures, 16 r²SCAN levels differed in VASP by 0.04 eV, and 47 formation energies by 0.08 (root mean squares; 3 and 6% of that gap). From each method's conduction edge, 27 two-electron levels of added O, and of N, F or Cl in an O's place, lay on average 0.60 eV higher in r²SCAN than in the RPA with G₀W₀'s edge, and 0.42 higher in HSE06 (20 and 14% of G₀W₀'s gap). DD-PBE0's and HISS's differed from the RPA's by 2 and 4% of it (root mean squares). No energy or level of this defect in an amorphous film was compared with a measurement, so those and their trends with composition are unchecked. In crystals, the enthalpies of making Zn₃N₂, GaN and InN from their metals' oxides and N₂, with O₂ given off, were compared with measured ones, at 298 K and with r²SCAN's harmonic modes. HSE06's were 8% too low (0.39 eV for each N; a root mean square), which misses our bar of 0.2 eV, DD-PBE0's 8%, r²SCAN's 6% and HISS's 3%. HSE06's changes between metals were off by 22% of the measured changes, within our bar of 50%. In crystalline ZnO, the (0/−1) level's depth under the conduction edge was compared with a measured optical threshold. HSE06's was 45% too shallow (0.95 eV), which misses our bar of 0.3 eV, r²SCAN's 72%, DD-PBE0's 30% and HISS's 27%, though a threshold can overstate a level's depth. There HSE06 puts most of the neutral form's hole on N, as is observed. The level's change between oxides is unchecked. HSE06's gap of amorphous InGaZnO₄ is 21% under measured ones, and DD-PBE0's and HISS's are 8 to 9% over."], "members": [{"member": "In:Ga:Zn = 0:2:1, cooled at 10 K/ps", "note": "Over 16 of 16 sites, with a standard error of about 0.09.", "r²SCAN": 5.86, "HSE06": 6.08, "DD-PBE0": 6.73, "HISS": 6.76, "HSE06, relaxed": 6.1}, {"member": "In:Ga:Zn = 1:2:1, cooled at 10 K/ps", "note": "Over 16 of 16 sites, with a standard error of about 0.14.", "r²SCAN": 5.41, "HSE06": 5.57, "DD-PBE0": 6.08, "HISS": 6.25, "HSE06, relaxed": 5.59}, {"member": "In:Ga:Zn = 2:2:1, cooled at 10 K/ps", "note": "Over 15 of 16 sites, with a standard error of about 0.11.", "r²SCAN": 5.43, "HSE06": 5.56, "DD-PBE0": 6.02, "HISS": 6.23, "HSE06, relaxed": 5.59}, {"member": "In:Ga:Zn = 3:2:1, cooled at 10 K/ps", "note": "Over 15 of 16 sites, with a standard error of about 0.12.", "r²SCAN": 5.4, "HSE06": 5.5, "DD-PBE0": 5.9, "HISS": 6.15, "HSE06, relaxed": 5.53}], "agreement": {"margin": 0.19, "all methods": {"on_each_member's_sign": {"agree": 4, "disagree": 0}, "on_each_pair's_order": {"agree": 3, "disagree": 0, "too_close_to_tell": 3}}, "HSE06 against r²SCAN": {"on_each_member's_sign": {"agree": 4, "disagree": 0}, "on_each_pair's_order": {"agree": 3, "disagree": 0, "too_close_to_tell": 3}, "mean_difference": 0.152, "mean_absolute_difference_as_percent_of_the_mean_size": 2.8, "mean_absolute_difference_in_changes_between_members_as_percent_of_their_mean_size": 27.9}, "DD-PBE0 against r²SCAN": {"on_each_member's_sign": {"agree": 4, "disagree": 0}, "on_each_pair's_order": {"agree": 3, "disagree": 0, "too_close_to_tell": 3}, "mean_difference": 0.657, "mean_absolute_difference_as_percent_of_the_mean_size": 11.9, "mean_absolute_difference_in_changes_between_members_as_percent_of_their_mean_size": 85.0}, "HISS against r²SCAN": {"on_each_member's_sign": {"agree": 4, "disagree": 0}, "on_each_pair's_order": {"agree": 3, "disagree": 0, "too_close_to_tell": 3}, "mean_difference": 0.823, "mean_absolute_difference_as_percent_of_the_mean_size": 14.9, "mean_absolute_difference_in_changes_between_members_as_percent_of_their_mean_size": 35.0}, "HSE06, relaxed against r²SCAN": {"on_each_member's_sign": {"agree": 4, "disagree": 0}, "on_each_pair's_order": {"agree": 3, "disagree": 0, "too_close_to_tell": 3}, "mean_difference": 0.177, "mean_absolute_difference_as_percent_of_the_mean_size": 3.2, "mean_absolute_difference_in_changes_between_members_as_percent_of_their_mean_size": 25.0}}}, {"quantity": "the mean over sites of the formation energy at charge 0, in eV", "methods_and_checks": ["Plane-wave PAW DFT in our DFT code, in periodic amorphous cells of about 72 metal atoms that a learned potential quenched and r²SCAN relaxed. r²SCAN found the structures, and the hybrids are single points there. DD-PBE0 has 1/ε∞ of exact exchange, and HISS is a double range-separated hybrid. Each site is an O that was chosen at random, apart from its cell's others. \"HSE06, relaxed\" is no single point, but has each structure converged again in HSE06. At each charge DFT relaxed starting structures about the site. Where a first round of those gave a form of the wanted sort, with an even number of electrons, a learned potential proposed more. The lowest form of that sort was taken, which needn't be the lowest in the cell. Where hops were searched, it then settled, step by step, into any lower minimum that it reaches with its charge kept, either over less than 0.2 eV or, if that minimum is no hop away, by a way no higher than its lowest hop. The film wasn't annealed about it. At −1 it's the ion N³⁻ at the chosen O's site, or within 2.5 Å of it. At 0 that N has one hole, and at +1 it's bonded to a neighbouring O, wherever the two then lie. A lone N with two holes, or one that is bonded to several O, wasn't searched. A single hole counts as trapped if two atoms have at least 0.45 of its spin in r²SCAN, by Hirshfeld's moments. r²SCAN tends to spread a hole, and to distort the film too little about it. It may find none where a hybrid would, and the hybrids' single points may bind one too weakly. That, or a missed form, would make the correlation energy U too low. A formation energy has the Fermi level at the same method's conduction edge, counts N from ½N₂ and O from ½O₂ at rest, and has Kumagai and Oba's correction for a charge's images. A level (q/q′) is the Fermi level at which those charges' lowest forms tie. Unless they say otherwise, levels are counted from the same method's conduction edge in the perfect cell, with its atoms at rest, so a positive one is in the band. The valence edge is that cell's highest filled level, and a level under it means that the holes would rather be in the band. Two charges' forms may lie at different places, and what is calculated from both then includes the energy of that move. A site that has no such form, as one that traps nothing, has no value. Two sites that lead to one form count once. The methods share their sites, so they can agree on a difference that is only the sites' scatter. At 30 sites of ten such defects in three compositions, r²SCAN's search was repeated with up to twice the starts and other random shakes. Of their 55 forms, 51 kept their energy within 0.05 eV. The other four differed by 0.3 to 0.5 eV (20 to 35% of r²SCAN's mean gap), two each way, so a search can miss a lower form. In cells four times as large, relaxed again in r²SCAN at the lower cutoff and with no new search, 55 formation energies moved by 0.13 eV, and 39 levels by 0.12 (root mean squares; both about 9% of that gap). Those of charged added O, of two holes and of two trapped electrons moved by up to 0.5. At the same structures, 16 r²SCAN levels differed in VASP by 0.04 eV, and 47 formation energies by 0.08 (root mean squares; 3 and 6% of that gap). From each method's conduction edge, 27 two-electron levels of added O, and of N, F or Cl in an O's place, lay on average 0.60 eV higher in r²SCAN than in the RPA with G₀W₀'s edge, and 0.42 higher in HSE06 (20 and 14% of G₀W₀'s gap). DD-PBE0's and HISS's differed from the RPA's by 2 and 4% of it (root mean squares). No energy or level of this defect in an amorphous film was compared with a measurement, so those and their trends with composition are unchecked. In crystals, the enthalpies of making Zn₃N₂, GaN and InN from their metals' oxides and N₂, with O₂ given off, were compared with measured ones, at 298 K and with r²SCAN's harmonic modes. HSE06's were 8% too low (0.39 eV for each N; a root mean square), which misses our bar of 0.2 eV, DD-PBE0's 8%, r²SCAN's 6% and HISS's 3%. HSE06's changes between metals were off by 22% of the measured changes, within our bar of 50%. In crystalline ZnO, the (0/−1) level's depth under the conduction edge was compared with a measured optical threshold. HSE06's was 45% too shallow (0.95 eV), which misses our bar of 0.3 eV, r²SCAN's 72%, DD-PBE0's 30% and HISS's 27%, though a threshold can overstate a level's depth. There HSE06 puts most of the neutral form's hole on N, as is observed. The level's change between oxides is unchecked. HSE06's gap of amorphous InGaZnO₄ is 21% under measured ones, and DD-PBE0's and HISS's are 8 to 9% over."], "members": [{"member": "In:Ga:Zn = 0:2:1, cooled at 10 K/ps", "note": "Over 16 of 16 sites, with a standard error of about 0.05.", "r²SCAN": 4.49, "HSE06": 4.6, "DD-PBE0": 4.62, "HISS": 4.69, "HSE06, relaxed": 4.6}, {"member": "In:Ga:Zn = 1:2:1, cooled at 10 K/ps", "note": "Over 15 of 16 sites, with a standard error of about 0.05.", "r²SCAN": 4.51, "HSE06": 4.6, "DD-PBE0": 4.62, "HISS": 4.69, "HSE06, relaxed": 4.6}, {"member": "In:Ga:Zn = 2:2:1, cooled at 10 K/ps", "note": "Over 15 of 16 sites, with a standard error of about 0.05.", "r²SCAN": 4.63, "HSE06": 4.7, "DD-PBE0": 4.7, "HISS": 4.78, "HSE06, relaxed": 4.69}, {"member": "In:Ga:Zn = 3:2:1, cooled at 10 K/ps", "note": "Over 16 of 16 sites, with a standard error of about 0.06.", "r²SCAN": 4.6, "HSE06": 4.67, "DD-PBE0": 4.68, "HISS": 4.75, "HSE06, relaxed": 4.67}], "agreement": {"margin": 0.08, "all methods": {"on_each_member's_sign": {"agree": 4, "disagree": 0}, "on_each_pair's_order": {"agree": 0, "disagree": 0, "too_close_to_tell": 6}}, "HSE06 against r²SCAN": {"on_each_member's_sign": {"agree": 4, "disagree": 0}, "on_each_pair's_order": {"agree": 2, "disagree": 0, "too_close_to_tell": 4}, "mean_difference": 0.085, "mean_absolute_difference_as_percent_of_the_mean_size": 1.9, "mean_absolute_difference_in_changes_between_members_as_percent_of_their_mean_size": 27.5}, "DD-PBE0 against r²SCAN": {"on_each_member's_sign": {"agree": 4, "disagree": 0}, "on_each_pair's_order": {"agree": 0, "disagree": 0, "too_close_to_tell": 6}, "mean_difference": 0.0975, "mean_absolute_difference_as_percent_of_the_mean_size": 2.1, "mean_absolute_difference_in_changes_between_members_as_percent_of_their_mean_size": 41.2}, "HISS against r²SCAN": {"on_each_member's_sign": {"agree": 4, "disagree": 0}, "on_each_pair's_order": {"agree": 2, "disagree": 0, "too_close_to_tell": 4}, "mean_difference": 0.17, "mean_absolute_difference_as_percent_of_the_mean_size": 3.7, "mean_absolute_difference_in_changes_between_members_as_percent_of_their_mean_size": 35.3}, "HSE06, relaxed against r²SCAN": {"on_each_member's_sign": {"agree": 4, "disagree": 0}, "on_each_pair's_order": {"agree": 2, "disagree": 0, "too_close_to_tell": 4}, "mean_difference": 0.0825, "mean_absolute_difference_as_percent_of_the_mean_size": 1.8, "mean_absolute_difference_in_changes_between_members_as_percent_of_their_mean_size": 33.3}}}, {"quantity": "the mean over sites of the formation energy at charge −1, in eV", "methods_and_checks": ["Plane-wave PAW DFT in our DFT code, in periodic amorphous cells of about 72 metal atoms that a learned potential quenched and r²SCAN relaxed. r²SCAN found the structures, and the hybrids are single points there. DD-PBE0 has 1/ε∞ of exact exchange, and HISS is a double range-separated hybrid. Each site is an O that was chosen at random, apart from its cell's others. \"HSE06, relaxed\" is no single point, but has each structure converged again in HSE06. At each charge DFT relaxed starting structures about the site. Where a first round of those gave a form of the wanted sort, with an even number of electrons, a learned potential proposed more. The lowest form of that sort was taken, which needn't be the lowest in the cell. Where hops were searched, it then settled, step by step, into any lower minimum that it reaches with its charge kept, either over less than 0.2 eV or, if that minimum is no hop away, by a way no higher than its lowest hop. The film wasn't annealed about it. At −1 it's the ion N³⁻ at the chosen O's site, or within 2.5 Å of it. At 0 that N has one hole, and at +1 it's bonded to a neighbouring O, wherever the two then lie. A lone N with two holes, or one that is bonded to several O, wasn't searched. A single hole counts as trapped if two atoms have at least 0.45 of its spin in r²SCAN, by Hirshfeld's moments. r²SCAN tends to spread a hole, and to distort the film too little about it. It may find none where a hybrid would, and the hybrids' single points may bind one too weakly. That, or a missed form, would make the correlation energy U too low. A formation energy has the Fermi level at the same method's conduction edge, counts N from ½N₂ and O from ½O₂ at rest, and has Kumagai and Oba's correction for a charge's images. A level (q/q′) is the Fermi level at which those charges' lowest forms tie. Unless they say otherwise, levels are counted from the same method's conduction edge in the perfect cell, with its atoms at rest, so a positive one is in the band. The valence edge is that cell's highest filled level, and a level under it means that the holes would rather be in the band. Two charges' forms may lie at different places, and what is calculated from both then includes the energy of that move. A site that has no such form, as one that traps nothing, has no value. Two sites that lead to one form count once. The methods share their sites, so they can agree on a difference that is only the sites' scatter. At 30 sites of ten such defects in three compositions, r²SCAN's search was repeated with up to twice the starts and other random shakes. Of their 55 forms, 51 kept their energy within 0.05 eV. The other four differed by 0.3 to 0.5 eV (20 to 35% of r²SCAN's mean gap), two each way, so a search can miss a lower form. In cells four times as large, relaxed again in r²SCAN at the lower cutoff and with no new search, 55 formation energies moved by 0.13 eV, and 39 levels by 0.12 (root mean squares; both about 9% of that gap). Those of charged added O, of two holes and of two trapped electrons moved by up to 0.5. At the same structures, 16 r²SCAN levels differed in VASP by 0.04 eV, and 47 formation energies by 0.08 (root mean squares; 3 and 6% of that gap). From each method's conduction edge, 27 two-electron levels of added O, and of N, F or Cl in an O's place, lay on average 0.60 eV higher in r²SCAN than in the RPA with G₀W₀'s edge, and 0.42 higher in HSE06 (20 and 14% of G₀W₀'s gap). DD-PBE0's and HISS's differed from the RPA's by 2 and 4% of it (root mean squares). No energy or level of this defect in an amorphous film was compared with a measurement, so those and their trends with composition are unchecked. In crystals, the enthalpies of making Zn₃N₂, GaN and InN from their metals' oxides and N₂, with O₂ given off, were compared with measured ones, at 298 K and with r²SCAN's harmonic modes. HSE06's were 8% too low (0.39 eV for each N; a root mean square), which misses our bar of 0.2 eV, DD-PBE0's 8%, r²SCAN's 6% and HISS's 3%. HSE06's changes between metals were off by 22% of the measured changes, within our bar of 50%. In crystalline ZnO, the (0/−1) level's depth under the conduction edge was compared with a measured optical threshold. HSE06's was 45% too shallow (0.95 eV), which misses our bar of 0.3 eV, r²SCAN's 72%, DD-PBE0's 30% and HISS's 27%, though a threshold can overstate a level's depth. There HSE06 puts most of the neutral form's hole on N, as is observed. The level's change between oxides is unchecked. HSE06's gap of amorphous InGaZnO₄ is 21% under measured ones, and DD-PBE0's and HISS's are 8 to 9% over."], "members": [{"member": "In:Ga:Zn = 0:2:1, cooled at 10 K/ps", "note": "Over 16 of 16 sites, with a standard error of about 0.09.", "r²SCAN": 3.49, "HSE06": 3.21, "DD-PBE0": 2.7, "HISS": 3.0, "HSE06, relaxed": 3.19}, {"member": "In:Ga:Zn = 1:2:1, cooled at 10 K/ps", "note": "Over 16 of 16 sites, with a standard error of about 0.08.", "r²SCAN": 3.89, "HSE06": 3.64, "DD-PBE0": 3.23, "HISS": 3.45, "HSE06, relaxed": 3.6}, {"member": "In:Ga:Zn = 2:2:1, cooled at 10 K/ps", "note": "Over 15 of 16 sites, with a standard error of about 0.08.", "r²SCAN": 4.14, "HSE06": 3.91, "DD-PBE0": 3.53, "HISS": 3.75, "HSE06, relaxed": 3.86}, {"member": "In:Ga:Zn = 3:2:1, cooled at 10 K/ps", "note": "Over 14 of 16 sites, with a standard error of about 0.09.", "r²SCAN": 4.02, "HSE06": 3.78, "DD-PBE0": 3.43, "HISS": 3.55, "HSE06, relaxed": 3.74}], "agreement": {"margin": 0.12, "all methods": {"on_each_member's_sign": {"agree": 4, "disagree": 0}, "on_each_pair's_order": {"agree": 4, "disagree": 0, "too_close_to_tell": 2}}, "HSE06 against r²SCAN": {"on_each_member's_sign": {"agree": 4, "disagree": 0}, "on_each_pair's_order": {"agree": 5, "disagree": 0, "too_close_to_tell": 1}, "mean_difference": -0.25, "mean_absolute_difference_as_percent_of_the_mean_size": 6.4, "mean_absolute_difference_in_changes_between_members_as_percent_of_their_mean_size": 7.7}, "DD-PBE0 against r²SCAN": {"on_each_member's_sign": {"agree": 4, "disagree": 0}, "on_each_pair's_order": {"agree": 5, "disagree": 0, "too_close_to_tell": 1}, "mean_difference": -0.662, "mean_absolute_difference_as_percent_of_the_mean_size": 17.1, "mean_absolute_difference_in_changes_between_members_as_percent_of_their_mean_size": 31.3}, "HISS against r²SCAN": {"on_each_member's_sign": {"agree": 4, "disagree": 0}, "on_each_pair's_order": {"agree": 4, "disagree": 0, "too_close_to_tell": 2}, "mean_difference": -0.447, "mean_absolute_difference_as_percent_of_the_mean_size": 11.5, "mean_absolute_difference_in_changes_between_members_as_percent_of_their_mean_size": 15.9}, "HSE06, relaxed against r²SCAN": {"on_each_member's_sign": {"agree": 4, "disagree": 0}, "on_each_pair's_order": {"agree": 5, "disagree": 0, "too_close_to_tell": 1}, "mean_difference": -0.287, "mean_absolute_difference_as_percent_of_the_mean_size": 7.4, "mean_absolute_difference_in_changes_between_members_as_percent_of_their_mean_size": 3.4}}}, {"quantity": "the mean over sites of the energy of filling the same site's vacancy from ½N₂, from charge 0 to −1, with electrons at the conduction edge, in eV", "methods_and_checks": ["Plane-wave PAW DFT in our DFT code, in periodic amorphous cells of about 72 metal atoms that a learned potential quenched and r²SCAN relaxed. r²SCAN found the structures, and the hybrids are single points there. DD-PBE0 has 1/ε∞ of exact exchange, and HISS is a double range-separated hybrid. Each site is an O that was chosen at random, apart from its cell's others. \"HSE06, relaxed\" is no single point, but has each structure converged again in HSE06. At each charge DFT relaxed starting structures about the site. Where a first round of those gave a form of the wanted sort, with an even number of electrons, a learned potential proposed more. The lowest form of that sort was taken, which needn't be the lowest in the cell. Where hops were searched, it then settled, step by step, into any lower minimum that it reaches with its charge kept, either over less than 0.2 eV or, if that minimum is no hop away, by a way no higher than its lowest hop. The film wasn't annealed about it. At −1 it's the ion N³⁻ at the chosen O's site, or within 2.5 Å of it. At 0 that N has one hole, and at +1 it's bonded to a neighbouring O, wherever the two then lie. A lone N with two holes, or one that is bonded to several O, wasn't searched. A single hole counts as trapped if two atoms have at least 0.45 of its spin in r²SCAN, by Hirshfeld's moments. r²SCAN tends to spread a hole, and to distort the film too little about it. It may find none where a hybrid would, and the hybrids' single points may bind one too weakly. That, or a missed form, would make the correlation energy U too low. A formation energy has the Fermi level at the same method's conduction edge, counts N from ½N₂ and O from ½O₂ at rest, and has Kumagai and Oba's correction for a charge's images. A level (q/q′) is the Fermi level at which those charges' lowest forms tie. Unless they say otherwise, levels are counted from the same method's conduction edge in the perfect cell, with its atoms at rest, so a positive one is in the band. The valence edge is that cell's highest filled level, and a level under it means that the holes would rather be in the band. Two charges' forms may lie at different places, and what is calculated from both then includes the energy of that move. A site that has no such form, as one that traps nothing, has no value. Two sites that lead to one form count once. The methods share their sites, so they can agree on a difference that is only the sites' scatter. At 30 sites of ten such defects in three compositions, r²SCAN's search was repeated with up to twice the starts and other random shakes. Of their 55 forms, 51 kept their energy within 0.05 eV. The other four differed by 0.3 to 0.5 eV (20 to 35% of r²SCAN's mean gap), two each way, so a search can miss a lower form. In cells four times as large, relaxed again in r²SCAN at the lower cutoff and with no new search, 55 formation energies moved by 0.13 eV, and 39 levels by 0.12 (root mean squares; both about 9% of that gap). Those of charged added O, of two holes and of two trapped electrons moved by up to 0.5. At the same structures, 16 r²SCAN levels differed in VASP by 0.04 eV, and 47 formation energies by 0.08 (root mean squares; 3 and 6% of that gap). From each method's conduction edge, 27 two-electron levels of added O, and of N, F or Cl in an O's place, lay on average 0.60 eV higher in r²SCAN than in the RPA with G₀W₀'s edge, and 0.42 higher in HSE06 (20 and 14% of G₀W₀'s gap). DD-PBE0's and HISS's differed from the RPA's by 2 and 4% of it (root mean squares). No energy or level of this defect in an amorphous film was compared with a measurement, so those and their trends with composition are unchecked. In crystals, the enthalpies of making Zn₃N₂, GaN and InN from their metals' oxides and N₂, with O₂ given off, were compared with measured ones, at 298 K and with r²SCAN's harmonic modes. HSE06's were 8% too low (0.39 eV for each N; a root mean square), which misses our bar of 0.2 eV, DD-PBE0's 8%, r²SCAN's 6% and HISS's 3%. HSE06's changes between metals were off by 22% of the measured changes, within our bar of 50%. In crystalline ZnO, the (0/−1) level's depth under the conduction edge was compared with a measured optical threshold. HSE06's was 45% too shallow (0.95 eV), which misses our bar of 0.3 eV, r²SCAN's 72%, DD-PBE0's 30% and HISS's 27%, though a threshold can overstate a level's depth. There HSE06 puts most of the neutral form's hole on N, as is observed. The level's change between oxides is unchecked. HSE06's gap of amorphous InGaZnO₄ is 21% under measured ones, and DD-PBE0's and HISS's are 8 to 9% over."], "members": [{"member": "In:Ga:Zn = 0:2:1, cooled at 10 K/ps", "note": "Over 15 of 16 sites, with a standard error of about 0.14.", "r²SCAN": -0.53, "HSE06": -0.66, "DD-PBE0": -1.3, "HISS": -1.29, "HSE06, relaxed": -0.68}, {"member": "In:Ga:Zn = 1:2:1, cooled at 10 K/ps", "note": "Over 12 of 16 sites, with a standard error of about 0.11. Those that have it needn't be typical.", "r²SCAN": 0.18, "HSE06": 0.12, "DD-PBE0": -0.37, "HISS": -0.47, "HSE06, relaxed": 0.08}, {"member": "In:Ga:Zn = 3:2:1, cooled at 10 K/ps", "note": "Over 14 of 16 sites, with a standard error of about 0.13.", "r²SCAN": 0.25, "HSE06": 0.21, "DD-PBE0": -0.19, "HISS": -0.47, "HSE06, relaxed": 0.16}], "agreement": {"margin": 0.2, "all methods": {"on_each_member's_sign": {"agree": 1, "disagree": 1, "too_close_to_tell": 1}, "on_each_pair's_order": {"agree": 2, "disagree": 0, "too_close_to_tell": 1}}, "HSE06 against r²SCAN": {"on_each_member's_sign": {"agree": 2, "disagree": 0, "too_close_to_tell": 1}, "on_each_pair's_order": {"agree": 2, "disagree": 0, "too_close_to_tell": 1}, "mean_difference": -0.0767, "mean_absolute_difference_as_percent_of_the_mean_size": 24.0, "mean_absolute_difference_in_changes_between_members_as_percent_of_their_mean_size": 11.5}, "DD-PBE0 against r²SCAN": {"on_each_member's_sign": {"agree": 1, "disagree": 0, "too_close_to_tell": 2}, "on_each_pair's_order": {"agree": 2, "disagree": 0, "too_close_to_tell": 1}, "mean_difference": -0.587, "mean_absolute_difference_as_percent_of_the_mean_size": 183.3, "mean_absolute_difference_in_changes_between_members_as_percent_of_their_mean_size": 42.3}, "HISS against r²SCAN": {"on_each_member's_sign": {"agree": 1, "disagree": 1, "too_close_to_tell": 1}, "on_each_pair's_order": {"agree": 2, "disagree": 0, "too_close_to_tell": 1}, "mean_difference": -0.71, "mean_absolute_difference_as_percent_of_the_mean_size": 221.9, "mean_absolute_difference_in_changes_between_members_as_percent_of_their_mean_size": 14.1}, "HSE06, relaxed against r²SCAN": {"on_each_member's_sign": {"agree": 1, "disagree": 0, "too_close_to_tell": 2}, "on_each_pair's_order": {"agree": 2, "disagree": 0, "too_close_to_tell": 1}, "mean_difference": -0.113, "mean_absolute_difference_as_percent_of_the_mean_size": 35.4, "mean_absolute_difference_in_changes_between_members_as_percent_of_their_mean_size": 7.7}}}, {"quantity": "the mean over sites of the energy of filling the same site's vacancy from ½N₂, from charge +2 to −1, with electrons at the conduction edge, in eV", "methods_and_checks": ["Plane-wave PAW DFT in our DFT code, in periodic amorphous cells of about 72 metal atoms that a learned potential quenched and r²SCAN relaxed. r²SCAN found the structures, and the hybrids are single points there. DD-PBE0 has 1/ε∞ of exact exchange, and HISS is a double range-separated hybrid. Each site is an O that was chosen at random, apart from its cell's others. \"HSE06, relaxed\" is no single point, but has each structure converged again in HSE06. At each charge DFT relaxed starting structures about the site. Where a first round of those gave a form of the wanted sort, with an even number of electrons, a learned potential proposed more. The lowest form of that sort was taken, which needn't be the lowest in the cell. Where hops were searched, it then settled, step by step, into any lower minimum that it reaches with its charge kept, either over less than 0.2 eV or, if that minimum is no hop away, by a way no higher than its lowest hop. The film wasn't annealed about it. At −1 it's the ion N³⁻ at the chosen O's site, or within 2.5 Å of it. At 0 that N has one hole, and at +1 it's bonded to a neighbouring O, wherever the two then lie. A lone N with two holes, or one that is bonded to several O, wasn't searched. A single hole counts as trapped if two atoms have at least 0.45 of its spin in r²SCAN, by Hirshfeld's moments. r²SCAN tends to spread a hole, and to distort the film too little about it. It may find none where a hybrid would, and the hybrids' single points may bind one too weakly. That, or a missed form, would make the correlation energy U too low. A formation energy has the Fermi level at the same method's conduction edge, counts N from ½N₂ and O from ½O₂ at rest, and has Kumagai and Oba's correction for a charge's images. A level (q/q′) is the Fermi level at which those charges' lowest forms tie. Unless they say otherwise, levels are counted from the same method's conduction edge in the perfect cell, with its atoms at rest, so a positive one is in the band. The valence edge is that cell's highest filled level, and a level under it means that the holes would rather be in the band. Two charges' forms may lie at different places, and what is calculated from both then includes the energy of that move. A site that has no such form, as one that traps nothing, has no value. Two sites that lead to one form count once. The methods share their sites, so they can agree on a difference that is only the sites' scatter. At 30 sites of ten such defects in three compositions, r²SCAN's search was repeated with up to twice the starts and other random shakes. Of their 55 forms, 51 kept their energy within 0.05 eV. The other four differed by 0.3 to 0.5 eV (20 to 35% of r²SCAN's mean gap), two each way, so a search can miss a lower form. In cells four times as large, relaxed again in r²SCAN at the lower cutoff and with no new search, 55 formation energies moved by 0.13 eV, and 39 levels by 0.12 (root mean squares; both about 9% of that gap). Those of charged added O, of two holes and of two trapped electrons moved by up to 0.5. At the same structures, 16 r²SCAN levels differed in VASP by 0.04 eV, and 47 formation energies by 0.08 (root mean squares; 3 and 6% of that gap). From each method's conduction edge, 27 two-electron levels of added O, and of N, F or Cl in an O's place, lay on average 0.60 eV higher in r²SCAN than in the RPA with G₀W₀'s edge, and 0.42 higher in HSE06 (20 and 14% of G₀W₀'s gap). DD-PBE0's and HISS's differed from the RPA's by 2 and 4% of it (root mean squares). No energy or level of this defect in an amorphous film was compared with a measurement, so those and their trends with composition are unchecked. In crystals, the enthalpies of making Zn₃N₂, GaN and InN from their metals' oxides and N₂, with O₂ given off, were compared with measured ones, at 298 K and with r²SCAN's harmonic modes. HSE06's were 8% too low (0.39 eV for each N; a root mean square), which misses our bar of 0.2 eV, DD-PBE0's 8%, r²SCAN's 6% and HISS's 3%. HSE06's changes between metals were off by 22% of the measured changes, within our bar of 50%. In crystalline ZnO, the (0/−1) level's depth under the conduction edge was compared with a measured optical threshold. HSE06's was 45% too shallow (0.95 eV), which misses our bar of 0.3 eV, r²SCAN's 72%, DD-PBE0's 30% and HISS's 27%, though a threshold can overstate a level's depth. There HSE06 puts most of the neutral form's hole on N, as is observed. The level's change between oxides is unchecked. HSE06's gap of amorphous InGaZnO₄ is 21% under measured ones, and DD-PBE0's and HISS's are 8 to 9% over."], "members": [{"member": "In:Ga:Zn = 0:2:1, cooled at 10 K/ps", "note": "Over 14 of 16 sites, with a standard error of about 0.22.", "r²SCAN": -1.01, "HSE06": -1.64, "DD-PBE0": -3.35, "HISS": -2.93, "HSE06, relaxed": -1.71}, {"member": "In:Ga:Zn = 1:2:1, cooled at 10 K/ps", "note": "Over 12 of 16 sites, with a standard error of about 0.17. Those that have it needn't be typical.", "r²SCAN": 0.27, "HSE06": -0.22, "DD-PBE0": -1.58, "HISS": -1.46, "HSE06, relaxed": -0.33}, {"member": "In:Ga:Zn = 3:2:1, cooled at 10 K/ps", "note": "Over 13 of 16 sites, with a standard error of about 0.18.", "r²SCAN": 0.72, "HSE06": 0.34, "DD-PBE0": -0.78, "HISS": -0.95, "HSE06, relaxed": 0.22}], "agreement": {"margin": 0.31, "all methods": {"on_each_member's_sign": {"agree": 1, "disagree": 1, "too_close_to_tell": 1}, "on_each_pair's_order": {"agree": 3, "disagree": 0}}, "HSE06 against r²SCAN": {"on_each_member's_sign": {"agree": 2, "disagree": 0, "too_close_to_tell": 1}, "on_each_pair's_order": {"agree": 3, "disagree": 0}, "mean_difference": -0.5, "mean_absolute_difference_as_percent_of_the_mean_size": 75.0, "mean_absolute_difference_in_changes_between_members_as_percent_of_their_mean_size": 14.5}, "DD-PBE0 against r²SCAN": {"on_each_member's_sign": {"agree": 1, "disagree": 1, "too_close_to_tell": 1}, "on_each_pair's_order": {"agree": 3, "disagree": 0}, "mean_difference": -1.9, "mean_absolute_difference_as_percent_of_the_mean_size": 284.5, "mean_absolute_difference_in_changes_between_members_as_percent_of_their_mean_size": 48.6}, "HISS against r²SCAN": {"on_each_member's_sign": {"agree": 1, "disagree": 1, "too_close_to_tell": 1}, "on_each_pair's_order": {"agree": 3, "disagree": 0}, "mean_difference": -1.77, "mean_absolute_difference_as_percent_of_the_mean_size": 266.0, "mean_absolute_difference_in_changes_between_members_as_percent_of_their_mean_size": 14.5}, "HSE06, relaxed against r²SCAN": {"on_each_member's_sign": {"agree": 1, "disagree": 0, "too_close_to_tell": 2}, "on_each_pair's_order": {"agree": 3, "disagree": 0}, "mean_difference": -0.6, "mean_absolute_difference_as_percent_of_the_mean_size": 90.0, "mean_absolute_difference_in_changes_between_members_as_percent_of_their_mean_size": 11.6}}}]}